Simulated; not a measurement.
{"formula": "ZrGeTe3Se", "space_group": "Cmc2_1", "property": "Seebeck coefficient against doping and temperature", "of": {"carriers": "holes"}, "method": {"name": "Boltzmann equation at a constant relaxation time, on r²SCAN's bands with spin–orbit coupling and without rVV10", "program": "The DFT code and BoltzTraP2 26.3.1", "known_error": "In our tests on 18 doped crystals with gaps under 1 eV in r²SCAN, it missed 76 measured coefficients by 24 μV/K in the median, and nine in ten by under 100. Our checks add no k-points between the lines that a note describes, so a value can occasionally be off by several times what they show, above all where many bands cross near an edge, as in a supercell."}, "notes": ["Each mass is that of one parabolic band with as many holes and the same conductivity or Seebeck coefficient. Those are of the holes alone, and count the undoped crystal's own among them.", "The values without an axis are for grains of all orientations side by side.", "While one sign of carrier conducts, the coefficient depends on how the relaxation time changes with energy, and not on its length. The second set of values has scattering in proportion to the density of states, which in doped crystals missed measurements by more, nearly always falling short, and sometimes had the wrong sign.", "Doping only moves the Fermi level in the static crystal's bands, which is crude at 10²¹ per cm³. Phonon drag and polarons are left out, and whether the crystal can be so doped or so heated isn't calculated.", "The remaining notes are on the crystal's structure and ground state.", "Without spin–orbit coupling, a narrow gap in r²SCAN+rVV10 of a compound of Sb, Te, Hg or Tl can be too wide as well as too narrow."], "caution": "Some of these results are doubtful; see the notes after them.", "values": {"net_doping_per_cm3": [1e+18, 1e+19, 1e+20, 1e+21], "seebeck_coefficient_microvolt_per_K": {"300 K": [417, 227, 88, 34], "600 K": [448, 336, 168, 67], "900 K": [53, 308, 229, 97]}, "seebeck_coefficient_with_scattering_by_density_of_states_microvolt_per_K": {"300 K": [357, 167, 34, 11], "600 K": [417, 255, 84, 21], "900 K": [189, 272, 134, 33]}, "seebeck_coefficient_by_axis_microvolt_per_K": {"a": {"300 K": [425, 236, 105, 54], "600 K": [440, 370, 208, 95], "900 K": [-5, 323, 278, 127]}, "b": {"300 K": [418, 227, 80, 21], "600 K": [457, 320, 143, 33], "900 K": [126, 304, 190, 49]}, "c": {"300 K": [411, 222, 81, -10], "600 K": [449, 318, 145, null], "900 K": [90, 292, 187, null]}}, "conductivity_over_relaxation_time_1e18_per_ohm_m_s": {"300 K": [0.045, 0.44, 3.5, 21], "600 K": [0.041, 0.36, 3.1, 20], "900 K": [0.21, 0.36, 2.7, 19]}, "conductivity_over_relaxation_time_by_axis_1e18_per_ohm_m_s": {"a": {"300 K": [0.04, 0.39, 3.5, 39], "600 K": [0.043, 0.37, 3.6, 39], "900 K": [0.3, 0.47, 3.7, 38]}, "b": {"300 K": [0.039, 0.38, 3.0, 9.6], "600 K": [0.033, 0.29, 2.4, 9.2], "900 K": [0.14, 0.26, 1.9, 8.4]}, "c": {"300 K": [0.057, 0.54, 4.1, 14], "600 K": [0.047, 0.41, 3.4, 12], "900 K": [0.2, 0.36, 2.6, 11]}}, "undoped_seebeck_coefficient_microvolt_per_K": {"300 K": -46, "600 K": -29, "900 K": -5}, "undoped_seebeck_coefficient_with_scattering_by_density_of_states_microvolt_per_K": {"300 K": 454, "600 K": 236, "900 K": 156}, "undoped_seebeck_coefficient_by_axis_microvolt_per_K": {"a": {"300 K": -308, "600 K": -166, "900 K": -68}, "b": {"300 K": 162, "600 K": 98, "900 K": 76}, "c": {"300 K": 83, "600 K": 56, "900 K": 38}}, "undoped_conductivity_over_relaxation_time_1e18_per_ohm_m_s": {"300 K": 3e-05, "600 K": 0.019, "900 K": 0.21}, "undoped_conductivity_over_relaxation_time_by_axis_1e18_per_ohm_m_s": {"a": {"300 K": 3.4e-05, "600 K": 0.024, "900 K": 0.3}, "b": {"300 K": 2.2e-05, "600 K": 0.013, "900 K": 0.13}, "c": {"300 K": 3.4e-05, "600 K": 0.02, "900 K": 0.19}}, "undoped_carriers_of_each_sign_per_cm3": {"300 K": 330000000000000.0, "600 K": 2.7e+17, "900 K": 3.7e+18}, "fermi_level_below_the_valence_band_top_eV": {"300 K": [-0.06, 0.0, 0.11, 0.34], "600 K": [-0.18, -0.07, 0.08, 0.33], "900 K": [-0.23, -0.16, 0.03, 0.31]}, "conductivity_mass_in_electron_masses": {"300 K": [0.62, 0.64, 0.8, 1.3], "600 K": [0.78, 0.79, 0.9, 1.4], "900 K": [0.95, 0.96, 1.0, 1.5]}, "seebeck_mass_in_electron_masses": {"300 K": [0.55, 0.56, 0.67, 1.1], "600 K": [0.68, 0.69, 0.78, 1.1], "900 K": [0.82, 0.83, 0.89, 1.2]}, "highest_power_factor_over_relaxation_time_1e10_W_per_m_K2_s": {"300 K": 3.4, "600 K": 11, "900 K": 19}, "doping_at_that_power_factor_per_cm3": {"300 K": 5e+20, "600 K": 4e+20, "900 K": 5e+20}, "seebeck_coefficient_at_that_power_factor_microvolt_per_K": {"300 K": 51, "600 K": 98, "900 K": 127}, "with_a_coefficient_of_at_least_100_microvolt_per_K": {"highest_power_factor_over_relaxation_time_1e10_W_per_m_K2_s": {"300 K": 2.8, "600 K": 11}, "doping_at_that_power_factor_per_cm3": {"300 K": 5e+19, "600 K": 4e+20}, "seebeck_coefficient_at_that_power_factor_microvolt_per_K": {"300 K": 118, "600 K": 101}}, "gap_of_these_bands_eV": 0.56}, "structure": {"cell": {"a": 3.949, "b": 16.82, "c": 10.538}, "sites": [["Zr", "4a", 0, 0.1559, 0], ["Ge", "4a", 0, 0.275, 0.1925], ["Te", "4a", 0, 0.1196, 0.7156], ["Te", "4a", 0, 0.3918, 0.7002], ["Te", "4a", 0, 0.4756, 0.4779], ["Se", "4a", 0, 0.2392, 0.4211]], "relaxed_in": "r²SCAN+rVV10", "starting_structure": "a calculated one from the Open Quantum Materials Database"}, "ground_state": {"method": "r²SCAN+rVV10", "program": "dft", "energy_above_hull_meV_per_atom": 6, "magnetic_order": "none"}, "notes_on_the_results": {"notes": ["The undoped crystal's own electrons and holes change the coefficient by 10 μV/K or more up to 10¹⁸ per cm³ at 600 K and up to 10¹⁹ at 900 K, and the second set's often at heavier doping and lower temperature too. Those values hang on the gap, and on giving electrons and holes the same relaxation time. r²SCAN usually makes a gap too narrow. HSE06 gives these bands a gap of 0.84 eV.", "The bands have a gap of 0.56 eV, against a gap of 0.63 eV without spin–orbit coupling.", "Within 0.3 eV of their top, the valence bands have maxima at the zone-boundary point k = (0, 1, 0) (one valley) and at Γ (one valley, in one spin–orbit branch, 0.24 eV lower). Here k is in the reciprocal axes of the conventional cell. Valleys with a barrier of under 15 meV between them count as one. Where the coupling parts the spins, a valley that is named for a point may lie beside it. Where two bands cross, the interpolation can make the crossing look like a valley.", "The sums count the calculated bands' states within 1.2 eV of the band edges, with BoltzTraP2's limit on the Fermi function's argument (fd._FD_XMAX) set to 60. For the second set, our script finds the mean squared velocity at each energy in bins of 0.005 meV, on up to eight randomly shifted k-meshes.", "BoltzTraP2 interpolated the bands from 317 k-points that symmetry leaves distinct, and misses further points near the edges by about 1 meV. The crystal's lattice planes lie up to 10.5 Å apart, so each k-point near a band edge was put on a line of 12 across the zone, at right angles to those planes. As a check, the sums were repeated with lines of half as many, and with a Fourier series that is smoother from one line to the next, each time with other random shifts. That changes the given tables of Seebeck coefficients and conductivities by 5% or less, with a coefficient's size taken as at least 86 μV/K and at most 500. Any that it changes by over 5%, or doesn't give, is null, as is an axis's coefficient wherever its conductivity is. So is any mass or power factor that rests on one, or itself changes by over 10%, or whose best doping isn't settled.", "The undoped values hang on the gap, and the coefficient above all on the assumption that electrons and holes have the same relaxation time. At 300, 600 and 900 K the two sets disagree even in its sign, so the bands alone don't settle it. At 300 K they hold only for a perfect crystal, since a real one's defects can outnumber so few carriers.", "The highest power factor is sought among the dopings of 10¹⁷ to 10²¹ per cm³ that give the coefficient the carriers' own sign, and leave the Fermi level within 0.5 eV of the gap. At 300 and 600 K its coefficient is under 100 μV/K in size, so the carriers' own conduction of heat would leave a poor thermoelectric."]}, "run_times": {"this_property": ["r²SCAN single point, 2 runs (12 atoms): 16 s (48 k-points) and 27 s (120 k-points) on 4 vCPUs (AMD EPYC).", "r²SCAN single point with band energies (12 atoms, 81 k-points, bands at 100 k-points): 27 s on 16 vCPUs (AMD EPYC).", "r²SCAN single point with band energies (12 atoms, 81 k-points, bands at 8 k-points): 27 s on 4 vCPUs (AMD EPYC).", "r²SCAN+SOC single point with band energies, 3 runs (12 atoms, 81 k-points): from 98 s (bands at 28 k-points) to 3.4 min (bands at 68 k-points) on 16 vCPUs (Intel Xeon), summing to 7.0 min.", "r²SCAN+SOC single point with band energies (12 atoms, 81 k-points, bands at 183 k-points): 3.7 min on 16 vCPUs (Intel Xeon).", "BoltzTraP2, band interpolation and Boltzmann transport, 3 runs (12 atoms, 22 bands): from 12 s (251 irreducible k-points) to 16 s (317 irreducible k-points) on 4 vCPUs (AMD EPYC), summing to 43 s.", "BoltzTraP2, band interpolation and search for valleys (12 atoms, 22 bands, 140 irreducible k-points): 3 s on 4 vCPUs (Intel Xeon).", "Together these used 3.1 vCPU-hours."]}}